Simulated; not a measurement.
{"formula": "CsRb2K3Cl6", "space_group": "C2/m", "property": "band gap", "method": {"name": "HSE06, without phonons or spin–orbit coupling, but for the values that name the coupling", "program": "dft"}, "values": {"band_gap_eV": 6.38, "gap_type": "direct", "valence_top_at": "Γ", "conduction_bottom_at": "Γ", "least_direct_gap_eV": 6.38, "band_gap_with_spin_orbit_eV": 6.34}, "structure": {"cell": {"a": 19.944, "b": 4.544, "c": 9.176, "beta": 103.82}, "sites": [["Cs", "2a", 0, 0, 0], ["Rb", "4i", 0.3326, 0, 0.6655], ["K", "2c", 0, 0, 0.5], ["K", "4i", 0.3339, 0, 0.169], ["Cl", "4i", 0.164, 0, 0.5897], ["Cl", "4i", 0.1739, 0, 0.0781], ["Cl", "4i", 0.4973, 0, 0.2701]], "relaxed_in": "r²SCAN+rVV10", "starting_structure": "a calculated one from the Alexandria database"}, "ground_state": {"method": "r²SCAN+rVV10", "program": "dft", "energy_above_hull_meV_per_atom": 17, "band_gap_eV": 5.57, "magnetic_order": "none"}, "notes_on_the_results": {"notes": ["The gap with spin–orbit coupling is HSE06's, less the 0.04 eV that the coupling takes from the gap in r²SCAN on this structure."], "on_the_method": {"known_error": "In our tests on 19 halides to which it gave over 6 eV, HSE06 was 2 eV narrower than the measured gap on average."}}, "run_times": {"this_property": ["HSE06 single point with band energies (12 atoms, 15 k-points, bands at 5 k-points): 12 s on 16 vCPUs (Intel Xeon).", "r²SCAN single point, 2 runs (12 atoms): 5 s (24 k-points) and 10 s (96 k-points) on 4 vCPUs (AMD EPYC).", "r²SCAN single point with band energies (12 atoms, 24 k-points, bands at 74 k-points): 16 s on 16 vCPUs (Intel Xeon).", "r²SCAN single point with band energies (12 atoms, 24 k-points, bands at 5 k-points): 7 s on 4 vCPUs (Intel Xeon).", "r²SCAN+SOC single point with band energies (12 atoms, 24 k-points, with a search for the band edges over many further k-points): 27 s on 16 vCPUs (Intel Xeon).", "Together these used 16 vCPU-minutes.", "Of these, the runs added for a study of the band edges with spin–orbit coupling (methods run: r²SCAN, r²SCAN+SOC) used 13 vCPU-minutes.", "A calculation may also rest on runs that weren't added for it."]}}